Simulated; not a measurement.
{"formula": "Mg7Zr2", "space_group": "P-31m", "property": "magnetic ground state among collinear orders", "method": {"name": "r²SCAN", "program": "dft", "known_error": "On metals with no moment on V to Ni or in an f shell in our tests, it told rightly whether a magnet has a net moment or is an antiferromagnet in 4 of 7, gave moments to 7 of 18 that have no magnetic order, and made weak magnets' moments several times too large. Its competing phases and elements may have used any of our builds. Put on one zero, their energies agreed within 0.13 meV per atom in nine of ten, but about one magnetic run in fifty ended in another state."}, "notes": ["The moments are spins alone, and a site's is that within a sphere whose radius is about 0.4 of its atom's shortest bond.", "The polarisation is averaged over about 0.1 eV.", "r²SCAN can give a metal moments that are too large, or that the real one lacks, and can choose the wrong order."], "caution": "Some of these results are doubtful; see the notes after them.", "values": {"magnetic_order": "ferromagnetic", "kind_of_order_is_decided_in_this_method": true, "net_moment_μB_per_formula_unit": 2.41, "magnetisation_T": 0.14, "site_moments_μB": {"Zr": 0.77}, "spin_polarisation_at_fermi_level_percent": 9, "list_of_orders": [{"order": "parallel spins", "energy_meV_per_magnetic_atom": 0}, {"order": "spins opposed in none of the Zr–Zr pairs at 3.17 Å and half at 7.84 Å", "energy_meV_per_magnetic_atom": 14.4}, {"order": "spins opposed in none of the Zr–Zr pairs at 3.17 Å and all at 7.84 Å", "energy_meV_per_magnetic_atom": 20}, {"order": "spins opposed in 1/3 of the Zr–Zr pairs at 3.17 Å and none at 7.84 Å (0.6 μB on Zr)", "energy_meV_per_magnetic_atom": 33}]}, "structure": {"cell": {"a": 5.492, "c": 7.841}, "sites": [["Mg", "1a", 0, 0, 0], ["Mg", "6k", 0.3339, 0, 0.3305], ["Zr", "2c", "1/3", "2/3", 0]], "relaxed_in": "r²SCAN", "starting_structure": "a calculated one from the Alexandria database"}, "ground_state": {"method": "r²SCAN", "program": "dft", "energy_above_hull_meV_per_atom": 73}, "notes_on_the_results": {"notes": ["By their coarse meshes of k-points, the list's energies can be several meV off.", "This is the lowest state found from ten collinear starts. The list's distances and energies, per Zr, are from rougher runs with fewer k-points, on the structure relaxed from parallel spins. With the two compared states relaxed and with the full k-points, the best other state of short period (spins opposed in none of the pairs at 3.17 Å and all at 7.84 Å) lies 14.5 meV per Zr higher. An order that turns over less often, as with two layers up and two down, or unevenly, as with one spin in four, lies closer to parallel spins, at +9.9 meV per Zr with the full k-points, but isn't counted as the best other state. The list leaves out further states, from +50 up."]}}